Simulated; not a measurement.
{"material": "amorphous SiO₂/largely crystalline HfO₂ with an oxide layer of 75% Tl and 25% Sc", "family": "dipole layers between amorphous silica and largely crystalline hafnia", "design": {"dopant": "Sc", "codopant": "Tl", "share": 75}, "added_cations_1e14_per_cm2": {"Sc": 1.81, "Tl": 5.44}, "method": "Learned potentials made this structure. NEP89 quenched the two films, and PET-MAD relaxed them, and then, with every mass set to 25 u, melted the middle of the stack at 5000 K, held it at 3200 K for 4.5 ps, cooled it to 1400 K in 9 ps and then to 100 K, and relaxed it. r²SCAN at 500 eV (PAW, Γ point, dipole correction) then relaxed it for up to 12 steps, towards 0.12 eV/Å. Atoms tagged 0 stayed where the potentials put them, and those tagged 2 moved as one body. The undoped stacks' and crystalline oxides' values were calculated beforehand in the DFT code, with the same PAW files. A threshold shift is the vacuum step of a blank, which is the same stack with a layer of HfO₂, less this stack's.", "check_against_measurements": "This method missed its check: for six elements, differences between mean shifts were 0.32 V off, where 0.25 was allowed and predicting no change gives 0.44. That supports a large change's direction, and not its size. The other quantities are unchecked. Measured with Sc alone, in other stacks: −0.05 V for a whole film of its oxide, with fixed charge taken out (Adachi et al., ECS Transactions 11(4), 157, 2007). No measured shift was compared for Tl.", "limits": "There is no silicon channel, gate metal or fixed charge, and the layer was put at the interface by hand. The potentials have no explicit long-range electrostatics. PET-MAD's energies favour large dipoles more than r²SCAN's do, so it probably exaggerates differences between layers. The slab's free faces can set its gap. The melt's height is fixed by an assumed volume for each oxide, which the added thickness mostly repeats.", "note": "This is one small glass. Its step scatters from glass to glass by 0.6 to 1.2 V, depending on the layer, so only the mean of many is a prediction. A state's shares are as the DFT code divides it among the atoms, and another division would give other shares.", "zero_of_the_shifts": "The blank only adds HfO₂ to HfO₂, which should shift nothing, yet its vacuum step lies 0.26 ± 0.05 V from that of the stack with no layer, for an unknown cause. So the zero of these shifts is unsure by about that much, and those from the blank were mostly more negative than the measured ones.", "threshold_shift_of_all_cells_V": {"mean": -1.043, "standard_error": 0.072, "cells": 125, "mean_from_the_stack_with_no_layer": -0.776}, "r2SCAN": {"vacuum_step_hafnia_less_silica_eV": -1.141, "slab_gap_eV": 3.661, "highest_filled_state_shares": {"O": 0.67, "Si": 0.04, "Hf": 0.0, "Tl": 0.28, "Sc": 0.0}, "lowest_empty_state_shares": {"O": 0.32, "Si": 0.01, "Hf": 0.07, "Tl": 0.6, "Sc": 0.0}, "threshold_shift_V": -0.36, "largest_force_left_eV_per_angstrom": 0.293, "dopants": {"Sc": {"effective_coordination_number": 5.2, "oxygen_bond_angstrom": 2.069, "share_of_its_oxygens_on_Si": 0.3, "share_of_its_oxygens_on_Hf": 0.8}, "Tl": {"effective_coordination_number": 3.1, "oxygen_bond_angstrom": 2.648, "share_of_its_oxygens_on_Si": 0.59, "share_of_its_oxygens_on_Hf": 0.47}}, "Si_O_Si_bridges": 44, "oxygens_on_one_Si": 8, "O_O_bonds": 0}, "structure_from_the_learned_potentials": {"cell_angstrom": [10.5, 10.5, 29.0], "elements": "O Si O O O O Si O O O Si O O O Si O O Si O Si O Si O O O Si O Si Si O Si Si O O O O Si O O O O O Si O O O O O Si Si Si Si O O O O O O O O Si O O Si Si Si O O Si O Si O O Hf O Hf Hf Hf Hf O Hf O Hf Hf O O Hf O Hf O Hf O Hf O O Hf O O O Hf O Hf O O O O O O O O O O Hf O O O O O O O O O O O Hf Hf Hf O Hf O O Hf O O O O Hf O Hf O Hf O O O Tl Sc Tl Tl O Sc Tl O O Tl O O Tl O", "tags": "01010000100110100100010101110100001000111101111011010101101111101001001111221122122112121211222211111221222112212122211112221221111212111222212111111111111111", "positions_angstrom": [[2.121, 7.28, 5.156], [6.973, 9.56, 9.394], [10.264, 1.556, 7.89], [6.07, 4.349, 12.608], [2.691, 8.242, 7.645], [8.355, 8.876, 6.71], [4.831, 10.38, 6.039], [0.05, 10.174, 5.93], [8.232, 8.955, 13.083], [6.27, 8.581, 8.278], [0.687, 0.964, 6.667], [2.087, 0.881, 11.837], [1.464, 2.496, 9.808], [10.127, 7.461, 5.527], [1.024, 7.327, 11.371], [0.096, 8.623, 7.942], [5.405, 4.219, 6.305], [5.783, 4.291, 9.473], [1.073, 3.748, 7.495], [0.381, 2.865, 8.65], [3.674, 9.359, 5.461], [9.063, 2.947, 10.972], [3.021, 3.514, 5.632], [7.727, 8.619, 10.464], [0.8, 4.905, 5.172], [4.581, 3.85, 12.081], [7.056, 4.927, 10.238], [6.933, 1.466, 9.562], [0.868, 6.426, 5.739], [6.295, 2.815, 8.9], [1.425, 3.586, 5.92], [3.498, 0.993, 8.262], [4.831, 1.484, 5.565], [4.603, 10.494, 7.632], [7.784, 0.356, 8.674], [6.742, 6.724, 6.548], [9.913, 8.779, 6.48], [4.023, 2.496, 7.864], [3.57, 0.813, 9.848], [0.967, 5.329, 13.969], [9.914, 7.539, 11.498], [8.721, 4.15, 12.016], [6.857, 8.356, 6.792], [3.482, 4.736, 12.89], [1.424, 5.742, 11.457], [9.63, 3.488, 9.527], [4.539, 4.152, 10.488], [1.055, 6.288, 7.358], [1.816, 4.845, 12.731], [7.354, 5.026, 11.824], [1.317, 7.613, 8.248], [2.433, 6.646, 16.358], [0.813, 2.128, 5.517], [1.931, 8.235, 12.298], [2.126, 0.716, 7.409], [6.04, 0.203, 10.183], [1.497, 3.308, 12.377], [6.137, 9.443, 5.796], [7.709, 2.071, 10.842], [1.474, 7.54, 9.81], [3.7, 0.836, 11.487], [10.098, 1.845, 11.551], [4.363, 2.232, 12.128], [5.452, 5.758, 6.919], [8.39, 7.974, 11.843], [3.242, 7.932, 6.127], [4.287, 6.706, 6.312], [4.363, 10.112, 12.247], [4.372, 2.923, 6.321], [5.309, 5.519, 8.525], [1.18, 2.115, 11.381], [7.586, 6.562, 12.24], [4.412, 4.397, 20.138], [7.866, 5.714, 18.105], [2.61, 3.228, 21.823], [4.36, 4.642, 22.309], [4.405, 5.636, 18.309], [9.697, 3.15, 19.758], [4.36, 9.889, 22.323], [6.114, 5.754, 22.029], [6.117, 8.155, 19.666], [9.609, 3.224, 21.827], [0.86, 4.64, 22.309], [2.589, 8.224, 19.729], [6.125, 6.845, 17.973], [2.61, 0.502, 22.027], [9.636, 8.188, 19.687], [4.359, 8.516, 23.794], [1.031, 0.308, 18.405], [7.856, 3.267, 23.782], [4.412, 0.401, 18.706], [8.819, 1.71, 18.726], [9.611, 1.974, 23.411], [2.609, 8.476, 21.839], [4.356, 3.27, 23.78], [0.861, 9.888, 22.323], [2.834, 1.583, 18.109], [9.66, 6.731, 18.236], [2.69, 9.623, 18.244], [9.318, 2.268, 16.634], [9.602, 4.074, 17.922], [7.862, 4.64, 22.313], [0.86, 6.074, 23.84], [0.847, 1.86, 19.696], [4.36, 0.831, 23.84], [6.107, 3.23, 21.825], [6.108, 8.477, 21.84], [0.843, 4.357, 20.166], [9.682, 9.611, 18.184], [0.861, 0.83, 23.841], [0.863, 3.268, 23.78], [0.892, 9.639, 20.172], [2.61, 7.221, 23.418], [4.374, 9.608, 20.229], [7.866, 6.074, 23.843], [9.61, 0.497, 22.032], [6.112, 0.502, 22.029], [5.957, 9.508, 18.109], [8.087, 0.737, 16.321], [7.827, 7.066, 19.821], [0.458, 1.262, 16.713], [9.611, 5.752, 22.025], [9.608, 8.474, 21.838], [4.36, 6.075, 23.838], [6.01, 3.129, 19.702], [7.859, 9.888, 22.325], [6.11, 1.978, 23.41], [7.805, 9.628, 20.108], [2.632, 2.982, 19.682], [7.864, 4.153, 20.092], [6.199, 1.497, 18.497], [2.611, 1.978, 23.409], [4.336, 1.868, 20.107], [2.609, 5.754, 22.024], [8.179, 5.876, 16.143], [1.134, 5.61, 16.49], [7.738, 0.084, 18.198], [7.86, 0.829, 23.844], [9.612, 7.22, 23.418], [0.86, 8.515, 23.794], [6.112, 7.223, 23.42], [2.703, 4.338, 18.255], [7.855, 8.514, 23.796], [6.062, 4.339, 18.102], [9.825, 9.204, 15.032], [0.871, 5.664, 18.541], [6.739, 0.455, 13.28], [4.147, 7.885, 11.274], [2.542, 6.952, 18.032], [10.006, 5.233, 15.33], [2.513, 3.087, 15.856], [4.349, 7.079, 19.812], [3.881, 5.864, 16.276], [2.528, 9.811, 14.202], [2.118, 7.884, 15.471], [0.906, 7.127, 19.999], [6.116, 6.992, 15.13], [9.557, 3.39, 15.101]]}, "structure_after_r2SCAN": {"cell_angstrom": [10.5, 10.5, 29.0], "elements": "O Si O O O O Si O O O Si O O O Si O O Si O Si O Si O O O Si O Si Si O Si Si O O O O Si O O O O O Si O O O O O Si Si Si Si O O O O O O O O Si O O Si Si Si O O Si O Si O O Hf O Hf Hf Hf Hf O Hf O Hf Hf O O Hf O Hf O Hf O Hf O O Hf O O O Hf O Hf O O O O O O O O O O Hf O O O O O O O O O O O Hf Hf Hf O Hf O O Hf O O O O Hf O Hf O Hf O O O Tl Sc Tl Tl O Sc Tl O O Tl O O Tl O", "tags": "01010000100110100100010101110100001000111101111011010101101111101001001111221122122112121211222211111221222112212122211112221221111212111222212111111111111111", "positions_angstrom": [[2.121, 7.28, 5.156], [6.978, 9.568, 9.375], [10.264, 1.556, 7.89], [6.118, 4.264, 12.556], [2.691, 8.242, 7.645], [8.355, 8.876, 6.71], [4.831, 10.38, 6.039], [0.05, 10.174, 5.93], [8.295, 8.941, 13.006], [6.27, 8.581, 8.278], [0.687, 0.964, 6.667], [2.064, 0.834, 11.858], [1.452, 2.501, 9.828], [10.127, 7.461, 5.527], [0.998, 7.213, 11.36], [0.096, 8.623, 7.942], [5.405, 4.219, 6.305], [5.814, 4.263, 9.428], [1.073, 3.748, 7.495], [0.381, 2.865, 8.65], [3.674, 9.359, 5.461], [9.074, 2.948, 10.957], [3.021, 3.514, 5.632], [7.731, 8.61, 10.42], [0.8, 4.905, 5.172], [4.63, 3.768, 12.033], [7.086, 4.892, 10.196], [6.958, 1.469, 9.532], [0.868, 6.426, 5.739], [6.344, 2.803, 8.823], [1.425, 3.586, 5.92], [3.498, 0.993, 8.262], [4.831, 1.484, 5.565], [4.603, 10.494, 7.632], [7.801, 0.348, 8.653], [6.742, 6.724, 6.548], [9.913, 8.779, 6.48], [4.023, 2.496, 7.864], [3.551, 0.787, 9.847], [1.292, 5.305, 14.149], [9.892, 7.47, 11.427], [8.741, 4.15, 12.002], [6.857, 8.356, 6.792], [3.559, 4.708, 12.792], [1.323, 5.63, 11.532], [9.622, 3.492, 9.508], [4.586, 4.049, 10.44], [1.055, 6.288, 7.358], [1.904, 4.785, 12.78], [7.367, 5.004, 11.785], [1.317, 7.613, 8.248], [4.126, 5.658, 16.577], [0.813, 2.128, 5.517], [1.881, 8.083, 12.348], [2.126, 0.716, 7.409], [6.056, 0.215, 10.166], [1.522, 3.263, 12.436], [6.137, 9.443, 5.796], [7.714, 2.076, 10.819], [1.483, 7.45, 9.81], [3.662, 0.771, 11.5], [10.099, 1.849, 11.548], [4.378, 2.157, 12.123], [5.452, 5.758, 6.919], [8.38, 7.934, 11.776], [3.242, 7.932, 6.127], [4.287, 6.706, 6.312], [4.358, 10.029, 12.199], [4.372, 2.923, 6.321], [5.309, 5.519, 8.525], [1.19, 2.099, 11.409], [7.543, 6.555, 12.167], [5.938, 3.338, 20.435], [9.345, 4.665, 18.507], [4.164, 2.158, 22.118], [5.914, 3.572, 22.604], [5.938, 4.596, 18.66], [11.272, 2.128, 20.05], [5.914, 8.819, 22.617], [7.668, 4.684, 22.324], [7.657, 7.151, 19.967], [11.163, 2.154, 22.122], [2.414, 3.57, 22.604], [4.14, 7.196, 20.008], [7.631, 5.823, 18.341], [4.164, -0.568, 22.321], [11.189, 7.152, 19.953], [5.913, 7.446, 24.089], [2.562, -0.708, 18.699], [9.41, 2.197, 24.076], [5.968, -0.62, 18.999], [10.394, 0.694, 19.009], [11.165, 0.904, 23.706], [4.163, 7.406, 22.134], [5.91, 2.2, 24.075], [2.415, 8.818, 22.617], [4.398, 0.578, 18.401], [11.192, 5.689, 18.483], [4.225, 8.616, 18.549], [10.896, 1.322, 16.907], [11.234, 3.065, 18.215], [9.416, 3.57, 22.607], [2.413, 5.004, 24.135], [2.402, 0.827, 20.006], [5.914, -0.239, 24.134], [7.661, 2.16, 22.12], [7.661, 7.407, 22.134], [2.401, 3.341, 20.451], [11.239, 8.591, 18.472], [2.414, -0.24, 24.136], [2.417, 2.198, 24.074], [2.433, 8.591, 20.466], [4.164, 6.151, 23.713], [5.942, 8.569, 20.513], [9.419, 5.004, 24.137], [11.164, -0.573, 22.326], [7.666, -0.568, 22.323], [7.524, 8.491, 18.385], [9.614, -0.19, 16.604], [9.383, 6.048, 20.144], [2.026, 0.308, 17.033], [11.165, 4.682, 22.319], [11.162, 7.404, 22.132], [5.914, 5.005, 24.133], [7.558, 2.073, 20.016], [9.412, 8.818, 22.619], [7.664, 0.908, 23.704], [9.355, 8.596, 20.389], [4.174, 1.948, 19.972], [9.422, 3.121, 20.379], [7.774, 0.457, 18.841], [4.165, 0.908, 23.703], [5.88, 0.822, 20.41], [4.163, 4.684, 22.319], [9.509, 4.767, 16.563], [2.763, 4.714, 16.603], [9.314, -0.925, 18.453], [9.414, -0.241, 24.139], [11.166, 6.15, 23.713], [2.414, 7.445, 24.089], [7.666, 6.153, 23.715], [4.207, 3.325, 18.543], [9.409, 7.444, 24.09], [7.593, 3.299, 18.445], [10.201, 8.609, 14.508], [2.441, 4.644, 18.758], [6.687, 0.334, 13.214], [4.126, 7.822, 11.158], [4.139, 5.958, 18.26], [11.335, 4.42, 15.834], [3.991, 2.156, 16.15], [5.868, 6.042, 20.151], [5.506, 4.733, 16.605], [3.162, 8.795, 14.51], [4.203, 6.88, 15.617], [2.47, 6.079, 20.226], [7.321, 6.153, 15.637], [11.272, 2.506, 15.443]]}, "run_times": ["melt and quench of 2 cells with the learned potential PET-MAD, 64 runs (158 atoms): 2,250 to 5,019 s each on 4 vCPUs (AMD EPYC, Intel Xeon).", "r²SCAN relaxation, 125 runs (158 atoms): 89 to 966 s each on 16 vCPUs (AMD EPYC, Intel Xeon).", "HSE06 single point, 4 runs (158 atoms): 521 to 695 s each on 16 vCPUs (AMD EPYC, Intel Xeon)."]}